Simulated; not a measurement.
{"formula": "C19H15ClN2O", "space_group": "P-1", "property": "Bader charges", "method": {"name": "r²SCAN+rVV10, with Bader's analysis of the density", "program": "our DFT code", "known_error": "In our tests on over 100 crystals, our DFT code's and VASP's mean charges of an element differed by 0.01 e in the median, and by about 0.3 e at most, in perchlorates, where our DFT code's match a calculation with all the electrons."}, "notes": ["Sites are numbered by element in the order of the structure's list, and are given only where an element's atoms differ by 0.05 e or more.", "A Bader charge is not an oxidation state: in a salt it's usually smaller, and in an alloy it also counts how the atoms share the space.", "Our own script averages the atoms' charges, and gives any maximum of the density on a bond between two like atoms of a non-metal or metalloid to those atoms.", "The remaining notes are on the crystal's structure and ground state.", "In a crystal of molecules, the gap in r²SCAN+rVV10 was typically 35 to 45% narrower than by G₀W₀ in our tests."], "structure": {"cell": {"a": 5.839, "b": 8.156, "c": 15.855, "alpha": 99.93, "beta": 92.48, "gamma": 99.91}, "sites": [["C", "2i", 0.007, 0.159, 0.3418], ["C", "2i", 0.0597, 0.7363, 0.591], ["C", "2i", 0.1256, 0.0105, 0.3338], ["C", "2i", 0.1828, 0.6245, 0.6268], ["C", "2i", 0.1811, 0.6686, 0.7133], ["C", "2i", 0.2154, 0.8759, 0.1975], ["C", "2i", 0.2388, 0.2131, 0.6741], ["C", "2i", 0.226, 0.7097, 0.0501], ["C", "2i", 0.2756, 0.1569, 0.5877], ["C", "2i", 0.3197, 0.0148, 0.2714], ["C", "2i", 0.3171, 0.1244, 0.9561], ["C", "2i", 0.3312, 0.8346, 0.1198], ["C", "2i", 0.3468, 0.6675, 0.9787], ["C", "2i", 0.3529, 0.6534, 0.3966], ["C", "2i", 0.4115, 0.336, 0.7249], ["C", "2i", 0.3882, 0.5991, 0.3108], ["C", "2i", 0.4248, 0.2493, 0.0235], ["C", "2i", 0.44, 0.0827, 0.8852], ["C", "2i", 0.4776, 0.2239, 0.5531], ["H", "2i", 0.0233, 0.7389, 0.5241], ["H", "2i", 0.0484, 0.6458, 0.0527], ["H", "2i", 0.1474, 0.0597, 0.5479], ["H", "2i", 0.1395, 0.0607, 0.9586], ["H", "2i", 0.1894, -0.0028, 0.3976], ["H", "2i", 0.2628, 0.525, 0.593], ["H", "2i", 0.2501, 0.6225, 0.7669], ["H", "2i", 0.1956, 0.5996, 0.423], ["H", "2i", 0.2656, 0.5705, 0.9252], ["H", "2i", 0.2548, 0.506, 0.2707], ["H", "2i", 0.3623, 0.1375, 0.2519], ["H", "2i", 0.3876, 0.3761, 0.7921], ["H", "2i", 0.3538, -0.0137, 0.8325], ["H", "2i", 0.4794, 0.9875, 0.3001], ["H", "2i", 0.5025, 0.1798, 0.486], ["O", "2i", 0.0664, 0.8006, 0.7336], ["N", "2i", 0.0181, 0.7903, 0.2125], ["N", "2i", 0.037, 0.1466, 0.7075], ["Cl", "2i", 0.2713, 0.3006, 0.1129]], "relaxed_in": "r²SCAN+rVV10", "starting_structure": "a measured one from the Crystallography Open Database"}, "values": {"mean_charges_e": {"C": 0.11, "H": 0.07, "O": -1.16, "N": -0.8, "Cl": -0.26}, "charges_of_unlike_sites_e": {"C1": 0.41, "C2": -0.01, "C3": 0.36, "C4": -0.01, "C5": 0.4, "C6": 0.64, "C7": 0.41, "C8": -0.01, "C9": -0.05, "C10": -0.01, "C11": 0.03, "C12": 0.01, "C13": 0.01, "C14": -0.04, "C15": -0.02, "C16": -0.03, "C17": 0.03, "C18": -0.02, "C19": -0.05, "H1": 0.08, "H2": 0.07, "H3": 0.02, "H4": 0.07, "H5": 0.05, "H6": 0.1, "H7": 0.12, "H8": 0.05, "H9": 0.06, "H10": 0.06, "H11": 0.06, "H12": 0.07, "H13": 0.07, "H14": 0.06, "H15": 0.05, "N1": -0.76, "N2": -0.83}, "mean_basin_volumes_Å3": {"C": 10.3, "H": 6.4, "O": 13.7, "N": 12.6, "Cl": 30.8}}, "ground_state": {"method": "r²SCAN+rVV10", "program": "our DFT code", "energy_above_hull_meV_per_atom": 274, "magnetic_order": "none"}, "notes_on_the_results": {"notes": ["The remaining notes are on the crystal's structure and ground state.", "Its volume ends 8% smaller than in the measured structure from which it began. The calculation leaves out thermal and zero-point expansion."]}, "run_times": {"this_property": ["Our DFT code, r²SCAN+rVV10 single point with Bader charges (76 atoms, 64 k-points): 47 s on 16 vCPUs (Intel Xeon)."]}}